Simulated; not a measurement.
{"formula": "LaFeO4", "space_group": "I4_1/amd", "property": "effective masses", "method": {"name": "r²SCAN+U without spin–orbit coupling or phonons, as the bare bands' conductivity masses, averaged over each edge's carriers at 300 K", "program": "The DFT code and BoltzTraP2 26.3.1", "known_error": "We have no test on magnets, whose masses depend strongly on the functional and the U."}, "notes": ["A carrier's mass is the harmonic mean over directions.", "The distance to the next band is the least at one k-point, among the states within 0.1 eV of the edge.", "A density-of-states mass is that of one band with both spins which would hold as many carriers.", "The moments are held in their order, which a real crystal may have lost at 300 K. Another order, even of nearly the same energy, can halve or double a heavy mass.", "These masses can depend strongly on the U, and with the same U two codes differed by a quarter in one of our tests. Real carriers in such a crystal may hop as small polarons, which are left out.", "Coordinates of k are in the reciprocal axes of the conventional cell.", "The remaining notes are on the crystal's structure and ground state.", "In our tests on oxides, the gap in r²SCAN with a U missed measured ones by 0.5 eV on average, and was about as often too wide as too narrow.", "r²SCAN+U can choose the wrong magnetic order, or give one to a crystal that really has none."], "caution": "Some of these results are doubtful; see the notes after them.", "values": {"electron_mass_mₑ": 2.3, "electron_masses_by_direction_mₑ": {"in the ab plane": 2.0, "along c": 3.2}, "electron_density_of_states_mass_mₑ": 3.5, "effective_density_of_conduction_states_at_300_K_per_cm3": 1.6e+20, "conduction_bottom_at": "zone-boundary point k = (0.5, 0.5, 0.5)", "distance_to_the_next_conduction_band_of_its_spin_eV": 0.0, "distance_to_the_conduction_bottom_of_the_other_spin_eV": 1.01, "hole_mass_mₑ": 1.3, "hole_masses_by_direction_mₑ": {"in the ab plane": 2.9, "along c": 0.63}, "hole_density_of_states_mass_mₑ": 1.1, "effective_density_of_valence_states_at_300_K_per_cm3": 2.9e+19, "valence_top_at": "Γ", "distance_to_the_next_valence_band_of_its_spin_eV": 0.59, "distance_to_the_valence_top_of_the_other_spin_eV": 1.05}, "structure": {"origin_choice": 2, "cell": {"a": 7.383, "c": 6.618}, "sites": [["La", "4a", 0, 0.75, 0.125], ["Fe", "4b", 0, 0.25, 0.375], ["O", "16h", 0, 0.0792, 0.1995]], "relaxed_in": "r²SCAN+U (U = 2.5 eV on Fe)", "starting_structure": "a calculated one from the Alexandria database"}, "ground_state": {"method": "r²SCAN+U", "program": "dft", "energy_above_hull_meV_per_atom": 204, "magnetic_order": "ferromagnetic", "kind_of_order_is_decided_in_this_method": false}, "notes_on_the_results": {"notes": ["Two bands of one spin meet at the conduction bottom, to within 5 meV.", "The gap of these bands, 0.46 eV, is well under HSE06's, 1.70, but HSE06 can overstate the gaps of such compounds, so either may be the nearer.", "The real crystal may be a metal, without these band edges.", "The remaining notes are on the crystal's structure and ground state.", "The magnetic order is undecided, since the lowest states are too close to rank with confidence.", "The gap depends on the order: in r²SCAN+U and on the same k-points, another state, with opposed spins and no net moment, has a gap that is 0.37 eV wider."]}, "run_times": {"this_property": ["r²SCAN+U single point with band energies, 5 runs (12 atoms, 6×6×6 k-mesh, spin-polarised): from 10 s (bands at 40 k-points) to 25 s (bands at 320 k-points) on 16 vCPUs (AMD EPYC), summing to 97 s.", "r²SCAN+U single point with band energies, 2 runs (12 atoms, 6×6×6 k-mesh, spin-polarised): 17 s (bands at 1 k-point) and 19 s (bands at 17 k-points) on 4 vCPUs (AMD EPYC).", "BoltzTraP2, band interpolation and Boltzmann transport (12 atoms, 6 bands, 514 irreducible k-points): 21 s on 4 vCPUs (AMD EPYC).", "Together these used 30 vCPU-minutes."]}}